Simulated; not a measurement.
{"formula": "NbMoB2", "space_group": "Pmc2_1", "property": "optical response and colour of a metal", "method": {"name": "r²SCAN", "program": "dft", "known_error": "In our tests on 21 metals, its reflectance near 633 nm missed the measured one by 4 percentage points in the median, but by 19 to 28 in copper, TiN and AuAl₂, and in an earlier test by 38 in VN."}, "notes": ["The spectrum is that of independent particles, without local fields or spin–orbit coupling. The free electrons' damping isn't calculated, but taken as 0.1 eV. The transitions between bands are smeared by 0.1 eV, and their lifetimes, which would smooth peaks and dips, are left out.", "A reflectance is a flat surface's at normal incidence, and the colour is that of its mirror reflection in daylight. They and ε are means over polarisations. The film is free-standing and has that mean ε, and the sunlight is AM1.5G. The sphere is far smaller than the wavelength, and a value for a range is a mean over photon energy.", "The lowest plasmon is taken as the first energy at which ε₁ rises through zero with an ε₂ under 2, or under 5 if that zero is sharp. The strongest peak of energy loss can lie far higher. Over 8 eV ε₁ often grazes zero, so the plasmon can be many eV wide, and another zero could have counted. Its energy hasn't been tested against measurement."], "caution": "The crystal's structure or ground state is in some doubt; see the notes after the results.", "values": {"unscreened_plasma_energy_of_free_electrons_eV": 5.43, "least_unscreened_plasma_energy_over_polarisations_eV": 5.12, "polarisation_of_plasmon_and_onset": "along b", "lowest_plasmon_eV": 23.9, "interband_onset_eV": null, "reflectance_percent": {"450 nm": 49, "550 nm": 51, "633 nm": 51, "650 nm": 51}, "permittivity_at_633_nm": {"ε1": 3.3, "ε2": 18}, "interband_ε2": {"0.5 eV": 77, "0.75 eV": 60, "1 eV": 32, "1.25 eV": 27, "1.5 eV": 22, "2 eV": 19, "3 eV": 15, "5 eV": 14}, "colour_CIELAB": {"L*": 77, "a*": -1, "b*": 1, "C*": 2}, "sunlight_absorbed_by_an_opaque_piece_percent": 40, "daylight_through_a_10_nm_film_percent": 23, "width_of_hyperbolic_range_eV": 0.0, "absorption_of_a_small_sphere_in_water_um2_per_um3": {"400 to 700 nm": 14, "700 to 1350 nm": 5.3}, "mean_interband_ε2_from_800_to_2500_nm": 41}, "structure": {"cell": {"a": 3.127, "b": 4.609, "c": 6.023}, "sites": [["Nb", "2a", 0, 0.1286, 0], ["Mo", "2b", 0.5, 0.3696, 0.3505], ["B", "2a", 0, 0.356, 0.6404], ["B", "2b", 0.5, 0.1569, 0.706]], "relaxed_in": "r²SCAN", "starting_structure": "a calculated one from the Alexandria database"}, "ground_state": {"method": "r²SCAN", "program": "dft", "energy_above_hull_meV_per_atom": 14, "magnetic_order": "none"}, "notes_on_the_results": {"notes": ["The free electrons' plasma energy is 5.43 eV (5.1 along a, 5.9 along b and 5.2 along c). The plasmon is given for light polarised along b, where the crystal conducts best. That polarisation's ε₁ first rises through zero at 2.01 eV, but with an ε₂ of 15 that is too damped to count as a plasmon. The lowest zero that is sharp, or has little loss, is the plasmon at 23.90 eV.", "Up to 8 eV, the mean ε₂ of the transitions between bands has a local peak of 16 at 4.4 eV. For light polarised along b, the ε₂ of the transitions between bands is already over 1 at 0.3 eV, the lowest energy that is looked at, so no onset is given. A clear window, in which it stays under 1 just above the plasmon, is looked for only where the plasmon lies under 5 eV.", "At 633 nm, by axis, ε is 1.2 + 17i along a, −0.63 + 15i along b and 9.4 + 24i along c. Depending on the polarisation, it reflects 50% along a, 50% along b and 52% along c, a contrast of 2 points.", "The absorption of a small sphere of it in water has no strong, clear peak between 0.5 and 5 eV, but rises to 35 μm² per μm³ by 5 eV. The sphere's plasmon needs ε₁ near −3.5 and a small ε₂.", "From 4.61 eV to 5.25 eV, ε₁ is negative for one polarisation and positive for another, and that is the widest of several such stretches. But to count as hyperbolic it has to be larger in size than ε₂ in both, and no such range is 0.05 eV wide. Within that stretch it comes nearest at 5.15 eV, where ε is 0.52 + 15i along a, 0.30 + 14i along b and −0.43 + 14i along c.", "The remaining notes are on the crystal's structure and ground state.", "The crystal lies 14 meV per atom above another structure of this formula, one built by analogy with a form of NbWB₂, in space group Amm2."]}, "run_times": {"this_property": ["r²SCAN single point with independent-particle optics (8 atoms, 672 k-points, 336-point k-mesh for the optics, 86 bands, k·p interpolation between the k-points): 85 s on 4 vCPUs (AMD EPYC)."]}}